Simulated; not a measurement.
{"formula": "C5H10N2O5", "space_group": "C2/c", "property": "orbital make-up of the electronic states", "method": {"name": "r²SCAN+rVV10, with Löwdin's projections of the states", "program": "our DFT code", "known_error": "In our tests on 61 crystals, our DFT code and VASP agreed within 0.05 eV on a centre and 1 point on a share nine times in ten, but another choice of orbitals often changes a share by 10 to 60% of itself, and typically moves a centre by 0.1 eV, or by 0.3 for an early metal's d and 0.7 for a metal's p."}, "notes": ["Our DFT code projects the states on free atoms' orbitals, made orthogonal by Löwdin's method, and our own script averages over energy, so counts and shares are approximate.", "A shell's centre is the mean energy of the middle 80% of its filled states, over all its element's atoms, and its marks are the means around their 10% and 90% points. Its count includes its share of the bonds, so a formally empty shell has one too.", "What a shell has below the lowest energy that is counted, as in the 2s bands of N, O and F, is left out, so its count can be short.", "Energies are from the valence-band top, and states are counted down to −12 eV. A shell may have gaps between its marks, so its centre is a mean and needn't be a level. Weight in a distant band can pull a mark far out, and the centre too.", "The shares of the highest filled and the lowest empty state are means over any states that are degenerate with them. Those within 0.3 eV can differ, since a flatter band nearby can outweigh that state.", "The rest of the states lies in shells that aren't named, such as most elements' outer s, or in no orbital, as between the atoms.", "The remaining notes are on the crystal's structure and ground state.", "In a crystal of molecules, the gap in r²SCAN+rVV10 was typically 35 to 45% narrower than by G₀W₀ in our tests."], "structure": {"cell": {"a": 18.584, "b": 6.438, "c": 6.179, "beta": 89.49}, "sites": [["C", "4e", 0, 0.2473, 0.25], ["C", "8f", 0.1601, 0.1256, 0.9161], ["C", "8f", 0.2169, 0.2887, 0.9418], ["H", "8f", 0.0583, 0.5062, 0.3368], ["H", "8f", 0.0615, 0.0887, 0.8238], ["H", "8f", 0.0954, 0.2641, 0.4], ["H", "8f", 0.1933, 0.4234, 0.0232], ["H", "8f", 0.2314, 0.3399, 0.778], ["O", "4e", 0, 0.0499, 0.25], ["O", "8f", 0.0976, 0.2041, 0.8561], ["O", "8f", 0.17, 0.0605, 0.4418], ["N", "8f", 0.0529, 0.3502, 0.3487]], "relaxed_in": "r²SCAN+rVV10", "starting_structure": "a measured one from the Crystallography Open Database"}, "values": {"filled_shells": {"C 2p": {"electrons_per_atom": 2.3, "centre_eV": -4.88, "lower_mark_eV": -8.8, "upper_mark_eV": -2.1}, "H 1s": {"electrons_per_atom": 0.6, "centre_eV": -5.93, "lower_mark_eV": -9.9, "upper_mark_eV": -2.3}, "O 2p": {"electrons_per_atom": 4.7, "centre_eV": -3.17, "lower_mark_eV": -7.7, "upper_mark_eV": -0.3}, "N 2p": {"electrons_per_atom": 4.2, "centre_eV": -4.47, "lower_mark_eV": -8.8, "upper_mark_eV": -0.1}}, "shares_within_0.3_eV_of_the_valence_band_top_percent": {"O 2p": 52, "N 2p": 40, "C 2p": 6, "H 1s": 1, "the rest": 2}, "shares_within_0.3_eV_of_the_conduction_band_bottom_percent": {"C 2p": 53, "O 2p": 30, "H 1s": 10, "N 2p": 1, "the rest": 6}, "shares_of_the_highest_filled_state_percent": {"N 2p": 62, "O 2p": 34, "C 2p": 3, "the rest": 1}, "shares_of_the_lowest_empty_state_percent": {"C 2p": 54, "O 2p": 28, "H 1s": 10, "N 2p": 1, "the rest": 7}}, "ground_state": {"method": "r²SCAN+rVV10", "program": "our DFT code", "energy_above_hull_meV_per_atom": 90, "magnetic_order": "none"}, "notes_on_the_results": {"notes": ["The remaining notes are on the crystal's structure and ground state.", "Its volume ends 6% smaller than in the measured structure from which it began. The calculation leaves out thermal and zero-point expansion."]}, "run_times": {"this_property": ["Our DFT code, r²SCAN+rVV10 single point with density of states (44 atoms, 4×4×4 k-mesh, 9×9×9 k-mesh for the density of states): 68 s on 16 vCPUs (AMD EPYC)."]}}